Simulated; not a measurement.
{"formula": "CuAlO2", "space_group": "R-3m", "property": "point defect", "of": {"defect": "Cu on Al's site"}, "method": {"name": "DD-RSH-CAM supercell at one k-point, with the atoms held where r²SCAN left them after a search in PBEsol, and corrected for its size", "program": "VASP 6.6.1, with our DFT code for the band gap and the permittivities, and pydefect 0.10.1 for the correction", "known_error": "This sort of defect wasn't checked systematically, but donors' levels deeper than 0.1 eV were 0.4 eV from measured ones on average, and anion vacancies' 0.2 eV."}, "notes": ["Charges from 0 to −4 were calculated, in a supercell of 80 atoms whose images lie 9.9 Å apart. There, at one mean-value k-point, away from Γ, VASP relaxed 14 defect structures with PBEsol, and then, with r²SCAN, the best at each charge that the defect held. A relaxation stops, often at its first step in the second functional, once it is predicted to gain under 4 meV more in the first or 8 meV in the second, and that gain is counted. One that runs out of steps may have up to 50 meV left. The size correction (after Kumagai and Oba) uses a static permittivity of 6.7 to 10.2 by axis.", "Each charge's spin was chosen in PBEsol, at a k-point that splits degenerate levels, so a higher one may be the true one. Only the nearest neighbours are listed, so longer bonds may be left out.", "The remaining notes are on the crystal's structure and ground state.", "r²SCAN puts Cu's and Ag's filled d levels too high, so such a compound's gap is typically 0.8 to 1.5 eV too narrow, and can close."], "caution": "Some of these results are doubtful; see the notes after them.", "structure": {"cell": {"a": 2.845, "c": 16.943}, "sites": [["Cu", "3a", 0, 0, 0], ["Al", "3b", 0, 0, 0.5], ["O", "6c", 0, 0, 0.1098]], "relaxed_in": "r²SCAN", "starting_structure": "a calculated one from the Materials Project"}, "values": {"host_band_gap_eV": 4.34, "stable_charges": [0, -1], "further_charges_may_be_stable": true, "transition_levels": [{"charges": "0/-1", "above_valence_band_eV": 0.53, "below_conduction_band_eV": 3.8}]}, "ground_state": {"method": "r²SCAN", "program": "our DFT code", "energy_above_hull_meV_per_atom": 0, "magnetic_order": "none"}, "notes_on_the_results": {"notes": ["VASP then ran DD-RSH-CAM on three of the defect's structures and on the perfect cell, with the atoms held. Those are the states that were stable in r²SCAN or might become so, and the hybrid hasn't tested any other charge. The valence-band top is the perfect cell's highest level, moved by r²SCAN's step from its k-point to the true top, and the gap of 4.3 eV is DD-RSH-CAM's by our DFT code. DD-RSH-CAM's share of exact exchange falls from 100% at short range to 19% at long range, which is the inverse of the crystal's electronic permittivity, and is half way between at 0.3 Å. In our tests DD-RSH-CAM gives Cu₂O its measured gap, but makes those of CuCl, CuBr and CuI 0.5 to 0.8 eV too wide.", "As the Fermi level rises through the gap, the defect's charge goes from 0 to −1. (0/−1) lies 0.53 eV above the valence-band top and 3.80 eV below the conduction-band bottom. No positive state was found to be stable in the gap.", "Counting from the valence-band top, the study from r²SCAN's energies, in HSE06's gap of 3.5 eV, has (0/−1) at 1.41 eV; (−1/−2) at 3.09 eV. That puts (0/−1) 2.07 eV and (−1/−2) 0.39 eV below HSE06's conduction-band bottom.", "At a charge of −1, with one unpaired electron and 84% of the atoms' spin on one Cu, it has 6 O at 1.99 to 2.13 Å, where Al had 6 O at 1.90 Å. At a charge of 0, with two unpaired electrons and 56% of the atoms' spin on one Cu, it has 6 O at 2.00 Å, where Al had 6 O at 1.90 Å.", "At a charge of 0, DD-RSH-CAM leaves a force of 1.1 eV/Å, net of any in the perfect cell, on an atom, so that state might gain up to some tenths of an eV by relaxing.", "Where Cu has a partly filled d or f shell, its levels are less sure, since its structures and spins are r²SCAN's, and a hybrid too can misplace such a shell. No run was made at a positive charge, since the search stops where PBEsol shows no level of the defect's own for more holes, so such a state isn't ruled out."]}, "run_times": {"this_property": ["Our DFT code, r²SCAN DFPT permittivity and Born charges with their ground state (4 atoms, 400 k-points, further k-points of its own for the field's response): 10 s on 4 vCPUs (Intel Xeon).", "Our DFT code, RPA@r²SCAN dielectric matrix at one q-point with its ground state (4 atoms, 16 k-points, 355 empty bands, 150 eV screening cutoff): 3 s on 4 vCPUs (AMD EPYC).", "Our DFT code, DD-RSH-CAM single point (4 atoms, 256 k-points): 6 s on 16 vCPUs (AMD EPYC).", "Our DFT code, DD-RSH-CAM's screened stand-in single point with band energies (4 atoms, 256 k-points, bands at 5 k-points): 29 s on 16 vCPUs (AMD EPYC).", "Our DFT code, r²SCAN single point (4 atoms, 256 k-points): 4 s on 4 vCPUs (Intel Xeon).", "Our DFT code, HSE06 single point with band energies (4 atoms, 256 k-points, bands at 5 k-points): 23 s on 16 vCPUs (AMD EPYC).", "Our DFT code, r²SCAN single point with band energies (4 atoms, 500 k-points, bands at 4 k-points): 5 s on 4 vCPUs (AMD EPYC).", "Our DFT code, r²SCAN DFPT Γ-point phonons, permittivity and Born charges with their ground state (4 atoms, 400 k-points, further k-points of its own for the field's response): 13 s on 4 vCPUs (AMD EPYC).", "pydefect, finite-size charge corrections, 14 runs: 2 to 3 s each on 4 vCPUs, summing to 33 s.", "Its runs, timed or not, include those on the perfect crystal, and the semilocal search for the defect's structures."]}}